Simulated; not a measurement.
{"formula": "TbBi2O4Br", "space_group": "P4/mmm", "property": "point defect", "of": {"defect": "Pb on Bi's site"}, "method": {"name": "r²SCAN supercell at one k-point, searched from several starting structures in PBEsol, relaxed in VASP, given its energies by single points in our DFT code, corrected for its size, and set against HSE06's band edges", "program": "VASP 6.6.1 for the supercells' structures, with our DFT code for their energies, our DFT code for the band edges and the permittivity, and pydefect 0.10.1 for the correction", "known_error": "Twenty-four acceptors' levels were 0.26 eV from measured ones on average, and mostly too deep, and localised holes were up to 0.8 eV too deep; formation energies were 0.5 eV off for Schottky and Frenkel pairs, nearly all in halides, and a like calculation of neutral oxygen vacancies was 0.8 eV off. All those tests but the oxygen vacancies' had VASP's energies for the supercells, and not our DFT code's. The cells weren't relaxed again in our DFT code, which would usually change the energies only slightly."}, "notes": ["Charges from +1 to −1 were calculated, in a supercell of 64 atoms whose images lie 11.0 Å apart. There, at one mean-value k-point, away from Γ, VASP relaxed seven defect structures with PBEsol, and then, with r²SCAN, the best at each charge that the defect held. A relaxation stops, often at its first step in the second functional, once it is predicted to gain under 4 meV more in the first or 8 meV in the second, and that gain is counted. One that runs out of steps may have up to 50 meV left. The size correction (after Kumagai and Oba) uses a static permittivity of 16 to 28 by axis.", "The competing phases have Tb only as trivalent, so a real phase with another valence could raise the defect's least cost.", "The remaining notes are on the crystal's structure and ground state.", "Tb is calculated as trivalent, with its 4f electrons held in the core, so their moment and levels are left out. Its PAW file is pslibrary's, regenerated with an added f projector that was set by agreement with VASP.", "Tb's filled 4f level can really lie above the anions' bands, and narrow the gap greatly.", "The gap in r²SCAN is typically 20 to 30% too narrow, by our tests.", "With spin–orbit coupling a gap in r²SCAN is usually too narrow, so it needn't be nearer the real one than the gap without.", "The ground state's values with spin–orbit coupling are our DFT code's without it, plus the changes that VASP finds in r²SCAN, since our DFT code can't add it with our PAW files that hold 4f electrons in the core."], "caution": "Some of these results are doubtful; see the notes after them.", "structure": {"cell": {"a": 3.886, "c": 9.265}, "sites": [["Tb", "1a", 0, 0, 0], ["Bi", "2h", 0.5, 0.5, 0.2683], ["O", "4i", 0, 0.5, 0.1497], ["Br", "1b", 0, 0, 0.5]], "relaxed_in": "r²SCAN", "starting_structure": "a measured one from the Crystallography Open Database"}, "values": {"host_band_gap_eV": 2.27, "stable_charges": [1, 0, -1], "transition_levels": [{"charges": "+1/0", "above_valence_band_eV": null, "below_conduction_band_eV": null}, {"charges": "0/-1", "above_valence_band_eV": 0.68, "below_conduction_band_eV": 1.59, "kind": "hole localised at the defect"}], "formation_energy_with_fermi_level_at_valence_band_top_eV": {"+1": 0.4, "0": 0.76, "-1": 1.44}, "formation_energy_with_fermi_level_in_mid_gap_eV": 0.3, "growth_for_these_energies": {"favours_the_defect": "most", "chemical_potentials_from_elements_at_0_K_eV": {"Pb": -1.43, "Bi": -1.95}, "in_equilibrium_with": ["O₂ gas at 1000 K and 1 bar", "solid Tb₂O₃ from the Materials Project", "solid Pb₃O₂Br₂ from the Materials Project", "solid Pb₁₃O₁₀Br₆ from the Materials Project"]}, "unpaired_electrons": {"+1": 0, "0": 1, "-1": 0}}, "ground_state": {"method": "r²SCAN", "program": "our DFT code", "energy_above_hull_meV_per_atom": 0, "magnetic_order_without_4f_moments": "none"}, "notes_on_the_results": {"notes": ["Aligned by the mean electrostatic potential, HSE06's valence-band top lies 0.41 eV below r²SCAN's, and its conduction-band bottom 0.13 eV above r²SCAN's, whose gap is 1.74 eV with the supercell's settings. These values leave out spin–orbit coupling, which narrows the ground state's gap by 0.18 eV. The 4f electrons of Tb are held in the core, so any band edge, level or trapping that they would bring is left out. Unless it is said below, a deep level stays put while those edges move, so its depth changes by that edge's shift.", "The formation energies and levels are from single points in our DFT code with r²SCAN, at the same k-point, on the structures that VASP relaxed: the perfect cell's and the defect's at charges of +1, 0 and −1, and also as the trapped hole distorts it. The elements' energies are our DFT code's too, as the chemical potentials are. The structures, the spins, the orbitals that decide which states count and the relaxation that follows a capture are VASP's. So are r²SCAN's own gap and band edges above. Our DFT code holds the 4f electrons of Tb in the core too, with an f projector that was set by agreement with VASP.", "The level (+1/0) isn't settled, since if the localised hole comes out too deep, it comes out too near the valence band. The crossing (+1/−1) doesn't depend on that, and lies 0.52 eV above the valence-band top. At the level (0/−1) the hole is localised on a single Pb (one with 4 O neighbours). Its energy is taken from the orbital that it empties, in the distorted cell with that orbital filled, since r²SCAN would spread it out, and moves with the valence-band top from r²SCAN to HSE06. In our tests holes that spread this far over their neighbours came out 0.2 to 0.3 eV too deep in a cell of the usual size.", "At a charge of −1, it has 4 O at 2.38 Å, where Bi had 4 O at 2.23 Å. At a charge of +1, it has 4 O at 2.21 Å, where Bi had 4 O at 2.23 Å. At a charge of 0 the defect has the localised hole. 30% of its orbital is on one Pb, with 40% in all on four O nearby. The Pb's 4 bonds to O, of 2.38 Å, shorten by 0.11 Å.", "The following capture's numbers are only for information, and aren't settled, since the carrier is loosely trapped, and in GaN such a one's emission came out 0.8 eV too low. At a charge of 0 the defect can capture an electron from the conduction-band bottom, which frees 1.59 eV. The atoms then move, by 2.7 amu^½ Å in mass-weighted distance, and give 0.68 eV to phonons, so the emission peaks at 0.91 eV. Of that relaxation, 0.27 eV is the correction for the cell's size, mostly for the ions' polarisation beyond it. The motion and its forces are only those within the cell. By the forces that set off that motion, the phonons' mean energy is 50 meV, and so the Huang–Rhys factor is 14. That makes the band 0.44 eV wide at half its height in the cold, and 0.50 eV at 300 K. The two states' parabolas cross 0.30 eV up, which is the classical barrier to capture without light. Any error in HSE06's gap passes into these energies.", "A real Tb ion may take a hole itself, and turn tetravalent, so a state or level that has holes on other atoms may not be real. Spin–orbit coupling is left out, and could move a level in the 6p shell of Pb by half an eV or more, though hardly one in its 6s shell.", "Whether the perfect crystal traps a hole as deeply isn't known.", "These numbers aren't settled, and are only for information. Counted from the valence-band top, the runs put the level (+1/0) at 0.35 eV.", "Br₂ and O₂ are taken as no richer than at 1000 K and 1 bar, and all else is at 0 K. With the Fermi level less than 0.84 eV below the conduction-band bottom its energy is below zero, so it would form until it had pushed the Fermi level back.", "The charge 0 is stable by only 0.16 eV, which is within this method's error, so it may not be stable at all. Only the nearest neighbours are listed, so longer bonds may be left out.", "The remaining notes are on the crystal's structure and ground state.", "The ground state's band edges weren't searched for again with spin–orbit coupling, so its gap with that may be too wide."]}, "run_times": {"this_property": ["Our DFT code, r²SCAN single point, 2 runs (8 atoms): 11 s (72 k-points) and 13 s (256 k-points) on 4 vCPUs (Intel Xeon).", "Our DFT code, HSE06 single point with band energies (8 atoms, 72 k-points, bands at 2 k-points): 33 s on 16 vCPUs (Intel Xeon).", "Our DFT code, r²SCAN single point with band energies (8 atoms, 128 k-points, bands at 4 k-points): 14 s on 4 vCPUs (Intel Xeon).", "Our DFT code, r²SCAN DFPT Γ-point phonons, permittivity and Born charges with their ground state (8 atoms, 100 k-points, 400-point k-mesh for the field's response in a reduced basis, 1,176-point k-mesh for the sum of the electric susceptibility): 80 s on 16 vCPUs (AMD EPYC).", "pydefect, finite-size charge corrections, 14 runs: 1 to 4 s each on 4 vCPUs (AMD EPYC), summing to 25 s.", "Our DFT code, r²SCAN single point, 5 runs (64 atoms, 1 k-point): from 12 s (charged cell) to 21 s (spin-polarised) on 16 vCPUs (Intel Xeon), summing to 69 s.", "Our DFT code, r²SCAN single point with band energies (8 atoms, 128 k-points, bands at 18 k-points): 6 s on 16 vCPUs (Intel Xeon).", "Its runs, timed or not, include those on the perfect crystal, and any on an element, but not those behind its hull of competing phases."]}}